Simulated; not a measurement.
{"formula": "ZrRu2", "space_group": "Fd-3m", "property": "Bader charges", "method": {"name": "r²SCAN, with Bader's analysis of the density", "program": "our DFT code", "known_error": "In our tests on over 100 crystals, our DFT code's and VASP's mean charges of an element differed by 0.01 e in the median, and by about 0.3 e at most, in perchlorates, where our DFT code's match a calculation with all the electrons."}, "notes": ["A Bader charge is not an oxidation state: in a salt it's usually smaller, and in an alloy it also counts how the atoms share the space.", "Our own script averages the atoms' charges, and gives any maximum of the density on a bond between two like atoms of a non-metal or metalloid to those atoms.", "Electrons between the atoms, as in an electride, count as an atom's unless the density has a maximum there."], "caution": "The crystal's structure or ground state is in some doubt; see the notes after the results.", "values": {"mean_charges_e": {"Zr": 1.59, "Ru": -0.8}, "mean_basin_volumes_Å3": {"Zr": 13.8, "Ru": 17.7}}, "structure": {"origin_choice": 2, "cell": {"a": 7.326}, "sites": [["Zr", "8a", 0.125, 0.125, 0.125], ["Ru", "16d", 0.5, 0.5, 0.5]], "relaxed_in": "r²SCAN", "starting_structure": "a calculated one from the Open Quantum Materials Database"}, "ground_state": {"method": "r²SCAN", "program": "our DFT code", "energy_above_hull_meV_per_atom": 114, "magnetic_order": "antiferromagnetic", "kind_of_order_is_decided_in_this_method": false}, "notes_on_the_results": {"notes": ["The remaining notes are on the crystal's structure and ground state.", "Another structure of this formula, a measured one (COD 1539261) in space group P6_3/mmc, lies 34 meV per atom below the crystal.", "The magnetic order is undecided, since the lowest states are too close to rank with confidence. DFT often gives a metal weak moments that the real one lacks, so this one's may not be real.", "In its magnetic order, a distortion strains the crystal by up to 0.2%, which is averaged out in the structure that is given."]}, "run_times": {"this_property": ["Our DFT code, r²SCAN single point with Bader charges (12 atoms, 512 k-points, spin-polarised): 37 s on 16 vCPUs (Intel Xeon)."]}}